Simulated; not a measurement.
{"formula": "La2Au2Sb", "space_group": "P4/mbm", "property": "plasma frequency and Fermi velocity", "method": {"name": "r²SCAN+rVV10", "program": "The DFT code and BoltzTraP2 26.3.1", "known_error": "In our tests on 28 metals, its plasma frequencies missed the measured ones by 13% in the median and were mostly too high, most of all in the magnets Fe and FeSn, at 1.7 and 2.6 times the measured."}, "notes": ["BoltzTraP2 interpolated the bands from 90 irreducible k-points. The sums over the Fermi surface are at 300 K, without spin–orbit coupling. The plasma frequency is Drude's, unscreened. All electrons are taken to have one mean free path λ, which isn't calculated. Correlations that make electrons heavier are left out."], "structure": {"cell": {"a": 7.947, "c": 4.184}, "sites": [["La", "4g", 0.1762, 0.6762, 0], ["Au", "4h", 0.3762, 0.8762, 0.5], ["Sb", "2b", 0, 0, 0.5]], "relaxed_in": "r²SCAN+rVV10", "starting_structure": "a calculated one from the Alexandria database"}, "values": {"plasma_frequency_eV": 3.41, "rms_fermi_velocity_1e5_m_per_s": 5.18, "resistivity_times_mean_free_path_1e-16_ohm_m2": 23.2, "lowest_plasma_frequency_eV": 3.25, "highest_plasma_frequency_eV": 3.72, "resistivity_times_mean_free_path_along_best_axis_1e-16_ohm_m2": 18.9, "resistivity_times_mean_free_path_along_worst_axis_1e-16_ohm_m2": 26.2}, "ground_state": {"method": "r²SCAN+rVV10", "program": "dft", "energy_above_hull_meV_per_atom": 129, "magnetic_order": "none"}, "notes_on_the_results": {"notes": ["The plasma frequency is 3.25 eV in the ab plane and 3.72 along c, with a root mean square of 3.41. On their own k-mesh, these sums have 0.44 states per eV and atom at the Fermi level.", "The resistivity times λ is 26.2 × 10⁻¹⁶ Ω m² in the ab plane and 18.9 along c, with a harmonic mean of 23.2."]}, "run_times": {"this_property": ["r²SCAN+rVV10 single point with band energies, 3 runs (10 atoms, 160 k-points): from 8 s (bands at 90 k-points) to 17 s (bands at 320 k-points) on 16 vCPUs, summing to 42 s.", "BoltzTraP2, band interpolation and Boltzmann transport, 2 runs (10 atoms, 6 bands): 6 s (42 irreducible k-points) and 6 s (90 irreducible k-points) on 4 vCPUs (AMD EPYC).", "Together these used 12 vCPU-minutes."]}}